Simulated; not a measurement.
{"kind": "a ferroelectric domain wall in a random alloy", "material": "Ga₀.₉₁₇B₀.₀₈₃N", "phase": "wurtzite (P6₃mc), whose non-polar parent has flat hexagonal layers. That phase is assumed, and needn't be the stable one, nor switch in practice", "condition": "on its own relaxed lattice", "wall": "180° wall on (10-10), the zigzag inversion boundary IDB*", "method": "Plane-wave PAW DFT at 0 K, with no applied field and no zero-point energy, in the DFT code, whose builds are named with the runs below. The main method is r²SCAN+rVV10, on whose forces the structures were relaxed. The periodic cell has 216 sites and two walls, and is 24 Å long. It holds one random arrangement (number 1), with the guests spread evenly over the planes, and its lattice is the single domain's, relaxed in the host's shape. The wall's energy is the mean of four walls, from two cells in which the domains have changed places, so that the alloy's local preference for either domain cancels. One wall was then put at four places, 2.7 Å apart, which climbing elastic bands join, with the wall held flat, so that all the rows of atoms in one plane reverse together. A wall that moves row by row meets lower barriers. The learned potential PET-MAD proposed starts and steps. It relaxed 6 shaken copies of each single domain, 11 of each place of the wall and several starting paths for each band, and DFT tried the lowest. A copy of a single domain in which a row had reversed wasn't counted, though in a rich alloy one can be lower. The values in r²SCAN, PBEsol, LDA and HSE06 are single points on the main method's structures, stretched as each one's lattice of the pure host is, which tend to agree better than separate relaxations would. In a rich alloy the pure host's stretch leaves the other methods under stress. The DFT code's energies are on a shifted 2×2×1 k-mesh, at a cutoff of 540 eV (510 in HSE06). Its search for lower electronic states was on for each of those points, which were closed shells, without spin.", "numerical_checks": "One arrangement in a small cell is only a sample. Along one series of AlScN the wall's energy strayed from a smooth trend by up to about 20%. Barriers hold only for the cell that is named, since in AlN eight lone defects' effects on one changed by 100% of their mean size, on average, in a cell of twice the area.", "series": ["The 180° wall on (10-10), the zigzag inversion boundary IDB*, in GaN alloyed with B, in arrangement 1, changing the share of its Ga that is replaced", "The 180° wall on (10-10), the zigzag inversion boundary IDB*, in GaN with about 8% of its Ga replaced, in arrangement 1, changing the guests"], "lab_check": "No measured barrier or binding energy was found, nor any directly measured wall energy, so those are unchecked. The main method met five of six marks on walls' structure and gap, which were set beforehand. At GaN's (10-10) wall one domain's Ga layers lie 7.5 pm along c from the other's N layers, against a measured 8 ± 1 (7% less), and the wall expands by 4.7 pm, against 0 ± 4, which is the miss (1.7% of the planes' spacing; Labat et al., doi:10.1021/acsnano.5b03857). That plane is lower than (11-20), as is seen. The gap there is unchanged within 0.4%, where luminescence suggests a fall of 0.55% (arXiv:1607.04036). That met its mark only barely, so small changes of a gap shouldn't be trusted. In GaN with 31% Sc, the steps between facing columns are 2% larger for the metals, and 15% smaller for N, than those imaged in a film that its authors modelled at that share (arXiv:2312.08645).", "wall_energy_mJ_per_m2": {"r²SCAN+rVV10": 342, "r²SCAN": 320, "PBEsol": 320, "LDA": 352, "HSE06": 307}, "mean_barrier_of_the_three_steps_in_both_directions_mJ_per_m2": {"r²SCAN+rVV10": 549, "r²SCAN": 542, "PBEsol": 526, "LDA": 562, "HSE06": 544}, "agreement": "The methods agree on the sign of the wall's energy, and span 13% of the largest value. The methods agree on the sign of the mean barrier to one step of the wall, and span 6% of the largest value.", "frame": "The wall lies in the xy plane, with the domain A above it and B below, and a step moves it upwards, so that B grows. From the non-polar parent, A's cations are shifted against its anions towards +x, and B's towards −x, and at a 90° wall both towards +z as well. A row is a line of atoms along x.", "steps": [{"band": 1, "cations_in_the_rows_that_reverse": {"Ga": 11, "B": 1}, "barrier_upwards_and_downwards_eV": {"r²SCAN+rVV10": [3.196, 3.56], "r²SCAN": [3.167, 3.541], "PBEsol": [3.093, 3.439], "LDA": [3.252, 3.595], "HSE06": [3.169, 3.571]}}, {"band": 2, "cations_in_the_rows_that_reverse": {"Ga": 11, "B": 1}, "barrier_upwards_and_downwards_eV": {"r²SCAN+rVV10": [3.241, 3.252], "r²SCAN": [3.214, 3.224], "PBEsol": [3.116, 3.124], "LDA": [3.271, 3.28], "HSE06": [3.222, 3.229]}}, {"band": 3, "cations_in_the_rows_that_reverse": {"Ga": 11, "B": 1}, "barrier_upwards_and_downwards_eV": {"r²SCAN+rVV10": [3.338, 3.058], "r²SCAN": [3.309, 3.031], "PBEsol": [3.198, 2.924], "LDA": [3.356, 3.077], "HSE06": [3.312, 3.018]}}], "in_r²SCAN+rVV10": {"lattice_Å": {"a": 3.124, "c": 5.096}, "shift_between_the_domains_as_a_share_of_the_pure_host's": 0.988, "wall's_area_in_the_cell_Å2": 95.5, "pure_host's_wall_energy_mJ_per_m2": 343, "bonds_and_charges": {"about": "An ion's neighbours are the counter-ions within 1.27 times the mean of its three shortest bonds.", "in_a_single_domain": {"Ga": {"ions_by_number_of_neighbours": {"4": 99}, "shortest_mean_longest_bond_Å": [1.893, 1.94, 2.017], "least_and_most_Bader_charge": [1.64, 1.68]}, "N": {"least_and_most_Bader_charge": [-1.82, -1.66]}, "B": {"ions_by_number_of_neighbours": {"4": 9}, "shortest_mean_longest_bond_Å": [1.612, 1.651, 1.754], "least_and_most_Bader_charge": [2.19, 2.22]}}, "within_2.9_Å_of_the_walls": {"Ga": {"ions_by_number_of_neighbours": {"4": 44}, "shortest_mean_longest_bond_Å": [1.874, 1.933, 2.029], "least_and_most_Bader_charge": [1.64, 1.69]}, "N": {"least_and_most_Bader_charge": [-1.81, -1.67]}, "B": {"ions_by_number_of_neighbours": {"4": 4}, "shortest_mean_longest_bond_Å": [1.603, 1.64, 1.692], "least_and_most_Bader_charge": [2.22, 2.23]}}}}, "gap_on_the_k-mesh,_which_misses_Γ,_in_a_single_domain_and_with_the_walls_eV": {"r²SCAN+rVV10": [3.41, 3.43], "HSE06": [4.25, 4.28]}, "structure_in_r²SCAN+rVV10": {"about": "The atoms within 2.9 Å of the plane where the domains were joined, in Å.", "cell": [[10.191, 0.0, 0.0], [0.0, 9.373, 0.0], [-0.092, 1.548, 24.423]], "atoms": ["Ga -0.408 6.318 -1.764", "N 2.884 6.291 -1.781", "Ga -0.396 -0.046 -1.764", "N 2.890 0.004 -1.895", "Ga -0.343 3.108 -1.805", "N 2.810 3.091 -1.844", "Ga 4.799 6.309 -1.876", "N 7.818 6.489 -1.670", "Ga 4.802 -0.049 -1.912", "N 7.822 -0.224 -1.677", "Ga 4.739 3.121 -1.825", "N 7.918 3.109 -1.752", "Ga 2.272 7.875 -0.907", "N 0.341 7.816 -0.894", "Ga 2.262 1.502 -0.913", "N 0.281 1.540 -0.917", "Ga 2.210 4.698 -0.977", "N 0.229 4.710 -0.953", "B 7.214 7.818 -0.930", "N 5.595 7.825 -1.022", "Ga 7.296 1.487 -0.888", "N 5.341 1.529 -0.976", "Ga 7.334 4.755 -0.901", "N 5.370 4.712 -0.987", "Ga 0.390 7.851 1.006", "N 2.378 8.041 1.068", "Ga 0.372 1.522 1.002", "N 2.367 1.331 1.067", "Ga 0.313 4.694 0.969", "N 2.287 4.694 0.954", "Ga 5.387 7.850 0.902", "N 7.363 7.821 0.717", "Ga 5.305 1.518 0.970", "N 7.281 1.522 1.044", "Ga 5.396 4.701 0.957", "N 7.365 4.709 1.040", "B 2.893 9.355 1.828", "N -0.341 9.369 1.838", "Ga 2.875 3.070 1.830", "N -0.283 3.107 1.838", "Ga 2.892 6.317 1.838", "N -0.292 6.277 1.832", "Ga 7.956 9.296 1.812", "N 4.551 9.344 1.844", "Ga 7.973 3.097 1.865", "N 4.788 3.132 1.838", "Ga 7.974 6.346 1.821", "N 4.823 6.283 1.846"]}, "run_times": ["r²SCAN+rVV10 relaxation of the unit cell, with starts or steps proposed by the learned potential PET-MAD, and its Berry phases (4 atoms): 25 s on 8 vCPUs (AMD EPYC).", "r²SCAN+rVV10 relaxations and elastic bands of a clean wall in the DFT code, with starts or steps proposed by the learned potential PET-MAD (36 atoms): 317 s on 8 vCPUs (AMD EPYC).", "r²SCAN+rVV10 single points, with a search for lower electronic states (36 atoms): 57 s on 8 vCPUs (AMD EPYC).", "r²SCAN+rVV10 relaxations of the alloy's two single domains, in the DFT code, with starts or steps proposed by the learned potential PET-MAD (216 atoms): 261 s on 16 vCPUs (AMD EPYC).", "r²SCAN+rVV10 relaxations of the alloy with the wall at one place, in the DFT code, with starts or steps proposed by the learned potential PET-MAD, 5 runs (216 atoms): 157 to 315 s each on 16 vCPUs (AMD EPYC, Intel Xeon).", "r²SCAN+rVV10 elastic bands of one step of the wall, in the DFT code, with starts or steps proposed by the learned potential PET-MAD, 3 runs (216 atoms): 1,684 to 6,682 s each on 16 vCPUs (AMD EPYC, AMD EPYC 9755).", "r²SCAN+rVV10 single points, with a search for lower electronic states (216 atoms): 763 s on 16 vCPUs (Intel Xeon).", "r²SCAN relaxation of the unit cell, with starts or steps proposed by the learned potential PET-MAD, and its Berry phases (4 atoms): 25 s on 8 vCPUs (AMD EPYC).", "r²SCAN single points, with a search for lower electronic states (216 atoms): 1,671 s on 16 vCPUs (Intel Xeon).", "PBEsol relaxation of the unit cell, with starts or steps proposed by the learned potential PET-MAD, and its Berry phases (4 atoms): 22 s on 8 vCPUs (AMD EPYC).", "PBEsol single points, with a search for lower electronic states (216 atoms): 670 s on 16 vCPUs (Intel Xeon).", "LDA relaxation of the unit cell, with starts or steps proposed by the learned potential PET-MAD, and its Berry phases (4 atoms): 28 s on 8 vCPUs (AMD EPYC).", "LDA single points, with a search for lower electronic states (216 atoms): 321 s on 16 vCPUs (AMD EPYC).", "HSE06 relaxation of the unit cell, with starts or steps proposed by the learned potential PET-MAD (4 atoms): 28 s on 8 vCPUs (AMD EPYC).", "HSE06 single points, with a search for lower electronic states (216 atoms): 12,914 s on 32 vCPUs (AMD EPYC 9755)."]}